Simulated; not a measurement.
{"formula": "Ba2ZrGeO6", "space_group": "Fm-3m", "property": "relaxed structure and formation energy", "method": {"name": "r²SCAN", "program": "dft", "known_error": "On oxides and halides in our tests, it missed measured formation enthalpies by 0.07 eV per atom and volumes by 1% on average. Its competing phases and elements may have used any of our builds. Put on one zero, their energies agreed within 0.13 meV per atom in nine of ten, but about one magnetic run in fifty ended in another state."}, "notes": ["A learned potential took the relaxation's first steps, and DFT finished it. No distortion of lower symmetry was looked for, except any that an order of spins or orbitals brings, so the crystal may be unstable against one.", "The hull is built from a list of measured and predicted phases of these elements, in the same method. Most of those were relaxed by a learned potential and then loosely by DFT, which in a few left the potential's cell as it was.", "In our tests the cohesive energies of 22 transition metals missed by 0.4 eV per atom on average, and a compound carries its elements' errors in proportion.", "The formation energy is relative to bcc Ba, ω-Zr (lower in r²SCAN than its usual form), diamond Ge and O₂ molecules.", "Our list of phases has no other structure of this formula, so none was compared.", "The gap in r²SCAN is typically 20 to 30% too narrow, by our tests."], "values": {"formation_energy_eV_per_atom": -3.017, "energy_above_hull_meV_per_atom": 32, "cohesive_energy_eV_per_atom": 6.09, "band_gap_eV": 4.49, "gap_is_direct": false, "least_direct_gap_eV": 4.54, "density_g_per_cm3": 6.71, "volume_Å3_per_atom": 13.23, "magnetic_order": "none", "dimensions_of_bonding": 3, "is_polar": false, "nearest_neighbours_Å": {"Ge–O": 1.94, "Zr–O": 2.11, "Ba–O": 2.86}, "neighbours": {"Ba": "12 O at 2.86 Å [BaO₁₂ cuboctahedron]", "Zr": "6 O at 2.11 Å [ZrO₆ octahedron]", "Ge": "6 O at 1.94 Å [GeO₆ octahedron]", "O": "1 Ge at 1.94 Å, 1 Zr at 2.11 Å (Ge–O–Zr 180°) and 4 Ba at 2.86 Å"}, "shortest_distances_of_other_pairs_Å": {"Ba–Zr": 3.5, "Ba–Ge": 3.5}, "lowest_mixture_of_other_formulas": [{"formula": "BaGeO3", "space_group": "C2/c", "share_of_atoms": 0.5, "formation_energy_eV_per_atom": -2.502, "structure_is_from": "OQMD"}, {"formula": "BaZrO3", "space_group": "Pm-3m", "share_of_atoms": 0.5, "formation_energy_eV_per_atom": -3.596, "structure_is_from": "the Materials Project"}], "energy_above_that_mixture_meV_per_atom": 32}, "structure": {"cell": {"a": 8.088}, "sites": [["Ba", "8c", 0.25, 0.25, 0.25], ["Zr", "4a", 0, 0, 0], ["Ge", "4b", 0.5, 0.5, 0.5], ["O", "24e", 0.2607, 0, 0]], "relaxed_in": "r²SCAN", "before_relaxation": {"source": "a calculated one from the Alexandria database", "space_group": "Fm-3m", "cell": {"a": 8.194}, "sites": [["Ba", "8c", 0.25, 0.25, 0.25], ["Zr", "4a", 0, 0, 0], ["Ge", "4b", 0.5, 0.5, 0.5], ["O", "24e", 0.2602, 0, 0]]}}, "notes_on_the_results": {"notes": ["Through its 12 O, Ba shares faces with 6 Ba, 4 Zr and 4 Ge, and corners with 12 Ba. Through its 6 O, Zr shares faces with 8 Ba, and corners with 6 Ge. Through its 6 O, Ge shares faces with 8 Ba, and corners with 6 Zr.", "No moments survive from a start with parallel spins.", "The band gap is indirect, from Γ to X. The least direct gap lies at X."]}, "run_times": {"relaxation_and_ground_state": ["The learned potential PET-MAD, first guess at the structure, which DFT may not use (10 atoms): 12 s on 4 vCPUs (Intel Xeon).", "r²SCAN single point, 2 runs (10 atoms): 7 s (7×7×7 k-mesh) and 8 s (4×4×4 k-mesh, spin-polarised) on 4 vCPUs (AMD EPYC).", "r²SCAN relaxation (10 atoms, 4×4×4 k-mesh, 4 steps): 8 s on 4 vCPUs (AMD EPYC).", "r²SCAN single point with band energies, 2 runs (10 atoms, 4×4×4 k-mesh): 6 s (bands at 12 k-points) and 8 s (bands at 32 k-points) on 4 vCPUs (AMD EPYC).", "Together these used 3.3 vCPU-minutes."]}}